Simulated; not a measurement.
{"subject": "Segregation of Cl in place of Co to the coincidence interface of B20 CoSi(001) with Ru(0001)", "series": ["Guests in place of Co at the coincidence interface of B20 CoSi(001) with Ru(0001), in which the guest changes", "Cl in place of Co at the interfaces of CoSi (B20), in which the other material or the faces that meet changes"], "method": "Plane-wave PAW r²SCAN, at a cutoff of 510 eV, with no spin–orbit coupling, zero-point energy or entropy. The periodic cell has 180 sites and one guest for every 0.96 nm² of the interface, 9.8 Å from its images. Its size is fixed, and its second interface, whose atoms are held, is 13.6 Å away across the CoSi. The learned potential PET-MAD proposed forms at the interface from 69 starts. r²SCAN relaxed 7 of those forms, mostly the likeliest to be lowest. The perfect crystal, in a cell of 128 sites, was searched likewise. Throughout, the perfect crystal included, the guest replaces one Co atom. It may prefer another sort of site, which isn't compared here. A guest beside a vacancy wasn't tried, and a large one may lie lower there. Nor was it tried on the sites of the Ru or inside that, where it may lie lower. Relaxations ran to 0.015 eV/Å, looser than the program's default, on 4 k-points with a Gaussian smearing of 0.25 eV. Each energy is a single point on 26 k-points, at a smearing of 0.15 eV, with a search for lower electronic states, extrapolated to no smearing. In those the program solves a few k-points and interpolates to the rest, which isn't its default, and the search's trials take a coarser mesh. The other cells' meshes are about as dense. The other methods are such single points on r²SCAN's lowest structures, scaled to their own volume of CoSi: PBEsol (390 eV, lengths × 1.0007) and RPBE (390 eV, lengths × 1.0174). Neighbours are an element's atoms up to 1.25 times as far as its nearest. A segregation energy is a form's energy less that of the guest's lowest form in the perfect crystal, so a negative one means that the interface binds it. The perfect crystal's lowest form was also relaxed in r²SCAN in a cell of 432 sites. That changes its lowest energy by -0.12 eV in r²SCAN, and the segregation energies count from there. PBEsol and RPBE take r²SCAN's change. Whether the guest would dissolve or precipitate isn't tested.", "known_errors": "In our tests on 6 cases at interfaces, twice the area moved the lowest segregation energy by 0.04 eV on average (8% of the mean size, and at most 0.11 eV), and the change in the work of separation by 0.07 eV on average (8% of the mean size, and at most 0.18 eV). Harder searches on other potentials found a form over 0.05 eV lower, in the bulk or at the interface, in none of 20 random cases, and on the faces in 4 of 20. None of those tests had a compound wire or SiO2. ", "lab_check": "Too few measurements could be compared to pass or fail our segregation energies at interfaces. Against the only one, a loosely measured enthalpy at Al's interface with Al₂O₃, r²SCAN bound the guest too weakly, by 57% of the measured size.", "clean_interface": {"method": "r²SCAN", "surface_cells_of_wire_and_partner": [5, 15], "angle_between_their_shortest_lattice_vectors_deg": 11.6, "wire_strain_percent": 0, "partner_principal_strains_percent": [2.5, -1.4], "wire_thickness_A": 13.6, "partner_thickness_A": 8.5, "wire_atoms_in_a_full_layer": 20, "wire_atoms_added_at_the_interface": 0, "wires_outer_layers": [{"atoms": 20, "spacing_from_the_partners_first_layer_A": 2.33}], "pairs_across_the_interface": {"Co-Ru": {"shortest_A": 2.32, "within_3.26_A": {"pairs_per_nm2": 27.1, "mean_A": 2.82}}, "Si-Ru": {"shortest_A": 2.28, "within_3.08_A": {"pairs_per_nm2": 25.0, "mean_A": 2.67}}}, "work_of_separation_J_m2": 3.57, "work_of_parting_one_layer_within_the_wire_J_m2": 3.4, "doubts": ["Some of these results are doubtful; see the notes after them."], "found_by": "learned potentials' searches over translations and the number of the wire's formula units, with the lowest forms relaxed in r²SCAN. The orientation and termination were chosen, and the interface was kept sharp.", "notes_on_the_results": {"doubts": ["It has an electronic state 0.23 eV a cell below the one in which it was relaxed."]}}, "doubts": ["Some of these results are doubtful; see the notes after them."], "in_the_perfect_crystal": [{"form": "in place of Co", "r²SCAN": {"site_without_the_guest": {"neighbours": "7 Si at a mean 2.35 Å and 6 Co at a mean 2.70 Å", "Voronoi_volume_A3": 10.5}, "guest_off_that_site_A": 0.72, "guest_to_neighbours_A": {"Si": [2.15, 2.29, 2.53, 2.53, 2.56], "Co": [2.17, 2.67]}, "guest_Voronoi_volume_A3": 12.0, "largest_move_of_the_host_A": 0.4, "guest_Bader_charge_e": -1.01}}], "at_the_interface": [{"form": "in place of Co, 0.8 Å from the plane", "such_places_per_nm2": 1.04, "r²SCAN": {"site_without_the_guest": {"neighbours": "5 Si at a mean 2.33 Å, 3 Ru at a mean 2.65 Å and 3 Co at a mean 2.65 Å", "Voronoi_volume_A3": 11.2}, "guest_off_that_site_A": 0.98, "guest_to_neighbours_A": {"Si": [2.12], "Co": [2.17], "Ru": [2.23, 2.71]}, "guest_Voronoi_volume_A3": 13.7, "largest_move_of_the_host_A": 0.8, "guest_Bader_charge_e": -0.8, "segregation_energy_eV": -3.0}}, {"form": "in place of Co, 0.8 Å from the plane", "such_places_per_nm2": 1.04, "r²SCAN": {"site_without_the_guest": {"neighbours": "5 Si at a mean 2.31 Å, 2 Ru at a mean 2.52 Å and 3 Co at a mean 2.61 Å", "Voronoi_volume_A3": 11.0}, "guest_off_that_site_A": 0.98, "guest_to_neighbours_A": {"Co": [2.11], "Si": [2.13], "Ru": [2.22, 2.54]}, "guest_Voronoi_volume_A3": 13.0, "largest_move_of_the_host_A": 0.49, "guest_Bader_charge_e": -0.81, "segregation_energy_eV": -2.97}}, {"form": "in place of Co, 0.6 Å from the plane (the roomiest site)", "such_places_per_nm2": 1.04, "r²SCAN": {"site_without_the_guest": {"neighbours": "6 Si at a mean 2.37 Å, 5 Co at a mean 2.74 Å and 4 Ru at a mean 3.33 Å", "Voronoi_volume_A3": 12.0}, "guest_off_that_site_A": 1.22, "guest_to_neighbours_A": {"Co": [2.27], "Ru": [2.31, 2.36, 2.39], "Si": [2.4, 2.59, 2.74, 2.99]}, "guest_Voronoi_volume_A3": 13.7, "largest_move_of_the_host_A": 0.6, "guest_Bader_charge_e": -0.64, "segregation_energy_eV": -2.93}}, {"form": "in place of Co, 0.9 Å from the plane", "such_places_per_nm2": 1.04, "r²SCAN": {"site_without_the_guest": {"neighbours": "5 Si at a mean 2.30 Å, 3 Ru at a mean 2.66 Å and 3 Co at a mean 2.70 Å", "Voronoi_volume_A3": 11.1}, "guest_off_that_site_A": 1.11, "guest_to_neighbours_A": {"Si": [2.12, 2.57], "Co": [2.15], "Ru": [2.2]}, "guest_Voronoi_volume_A3": 13.9, "largest_move_of_the_host_A": 0.54, "guest_Bader_charge_e": -0.81, "segregation_energy_eV": -2.92}}, {"form": "in place of Co, 0.7 Å from the plane", "such_places_per_nm2": 1.04, "r²SCAN": {"site_without_the_guest": {"neighbours": "5 Si at a mean 2.29 Å, 3 Ru at a mean 2.60 Å and 3 Co at a mean 2.60 Å", "Voronoi_volume_A3": 10.6}, "guest_off_that_site_A": 0.9, "guest_to_neighbours_A": {"Si": [2.16], "Co": [2.23], "Ru": [2.27, 2.36, 2.56]}, "guest_Voronoi_volume_A3": 12.9, "largest_move_of_the_host_A": 0.67, "guest_Bader_charge_e": -0.82, "segregation_energy_eV": -2.55}}, {"form": "in place of Co, 0.4 Å from the plane", "such_places_per_nm2": 1.04, "r²SCAN": {"site_without_the_guest": {"neighbours": "5 Si at a mean 2.32 Å, 3 Ru at a mean 2.59 Å and 3 Co at a mean 2.66 Å", "Voronoi_volume_A3": 11.2}, "guest_off_that_site_A": 0.9, "guest_to_neighbours_A": {"Ru": [2.22, 2.24, 2.32], "Si": [2.26, 2.76], "Co": [2.55, 2.98]}, "guest_Voronoi_volume_A3": 13.1, "largest_move_of_the_host_A": 0.5, "guest_Bader_charge_e": -0.72, "segregation_energy_eV": -2.51}}], "lowest_form": {"segregation_energy_eV": {"r²SCAN": -3.0, "PBEsol": -2.74, "RPBE": -2.67}, "agreement": "The methods agree on the sign. In r²SCAN, PBEsol and RPBE the interface binds the guest. They span 0.33 eV, or 11% of the largest."}, "cohesion": {"method": "The cell is parted between its two materials by 13 Å of vacuum, with a dipole correction, and relaxed. The change in the work of separation is the guest's energy on the faces less that in its lowest form at the interface (Rice and Wang's measure), so a positive one strengthens it and a negative one embrittles it. This is ideal brittle parting, with no plasticity, and it matters only as far as the guest gathers there. r²SCAN relaxed 3 of the potential's forms on the faces. The two materials stay joined at the cell's second interface.", "lab_check": "This sort missed its lab check, of the sign of a guest's effect on adhesion. With the guest in the lowest form that counted on either face, r²SCAN (in some cases r²SCAN+rVV10) had the right sign in 12 of 13 cases where it lowers a measured adhesion, and in 6 of 11 where it raises one (3 of 11 before we found values on oxides' faces unsound, and stopped counting them). With the guest kept on the wire's face those were 9 of 13 and 9 of 11. Most of the measurements are loose, and a bare face can be far more reactive than a real one.", "doubts": ["Some of these results are doubtful; see the notes after them."], "with_the_guest_on_the_face_of_the_wire": {"form": "2.0 Å beyond the outermost plane of the face of CoSi, with one Co site left empty 2.7 Å away", "r²SCAN": {"site_without_the_guest": {"neighbours": "5 Si at a mean 2.30 Å and 3 Co at a mean 2.67 Å"}, "guest_off_that_site_A": 2.7, "guest_to_neighbours_A": {"Si": [2.1]}, "largest_move_of_the_host_A": 0.19, "guest_Bader_charge_e": -0.78, "change_in_work_function_eV": 0.28, "segregation_energy_eV": -7.79}, "change_in_work_of_separation_eV_per_guest": {"r²SCAN": -4.79, "PBEsol": -4.41, "RPBE": -4.61}, "at_this_coverage": {"r²SCAN": {"J_m2": -0.8, "percent_of_the_clean_work": -22.4}}, "agreement": "The methods agree on the sign. In r²SCAN, PBEsol and RPBE it lowers the work of this parting, which isn't the easiest. They span 0.38 eV, or 8% of the largest."}, "with_the_guest_on_the_face_of_the_other_material": {"form": "1.9 Å beyond the outermost plane of the face of Ru, with one Co site left empty on the other face", "r²SCAN": {"site_without_the_guest": {"neighbours": "5 Si at a mean 2.30 Å and 3 Co at a mean 2.67 Å"}, "guest_to_neighbours_A": {"Ru": [2.48, 2.48, 2.48]}, "largest_move_of_the_host_A": 0.2, "guest_Bader_charge_e": -0.49, "change_in_work_function_eV": -0.02, "segregation_energy_eV": -8.1}, "change_in_work_of_separation_eV_per_guest": {"r²SCAN": -5.09, "PBEsol": -4.98, "RPBE": -4.84}, "at_this_coverage": {"r²SCAN": {"J_m2": -0.85, "percent_of_the_clean_work": -23.8}}, "agreement": "The methods agree on the sign. In r²SCAN, PBEsol and RPBE it lowers the work of separation of the interface. They span 0.25 eV, or 5% of the largest."}, "notes_on_the_results": {"doubts": ["In r²SCAN and RPBE, on the faces, the cell without the guest is magnetic, which may be an artefact.", "The clean CoSi parts more easily within itself, so this isn't where the joint would break, and its own atoms may also gain by staying on the other face."]}}, "structure": {"about": "The lowest form at the interface, relaxed in r²SCAN, in Å, from the guest outwards. The interface is normal to z.", "cell": [[8.764, 4.382, 0.0], [-4.382, 8.764, 0.0], [-0.445, -0.532, 22.014]], "atoms": "Cl 0.00 0.00 0.00; Si 1.61 0.89 -1.04; Co 0.38 -1.87 -1.04; Ru -0.16 0.69 2.12; Ru 0.48 -1.95 1.81; Si -1.76 -2.05 -0.11; Si -0.96 1.36 -2.34; Co 0.38 2.74 -1.04; Co -1.83 -0.79 -2.22; Si 2.64 -1.68 -0.11; Si -3.07 0.38 -0.56; Ru -2.29 -1.04 1.92; Ru 2.50 -0.21 1.95; Si 0.43 -0.87 -3.11; Si -1.77 2.77 -0.12; Co 2.57 -0.80 -2.29; Ru 1.80 2.41 1.94; Ru -2.82 1.52 1.60; Co 3.56 0.47 -0.22; Co 1.31 1.39 -3.20; Ru -0.66 3.29 1.90; Si 2.83 2.80 -0.06; Si -0.93 -3.10 -2.35; Ru 0.94 -0.50 4.01; Si 1.35 -3.89 -0.77; Co -0.82 -4.11 -0.23; Co -3.88 -1.82 -0.98; Ru -1.81 0.45 4.00; Ru -1.65 -3.66 1.95; Si 3.57 1.35 -2.41; Co -0.88 0.44 -4.46; Co 1.32 -3.01 -3.20; Co -1.81 3.57 -2.28; Ru 3.07 -2.83 1.97; Co -3.06 1.37 -3.20; Ru -1.14 -2.16 3.94; Ru 0.32 2.20 4.09; Si 0.46 3.55 -3.15; Co -3.92 2.58 -0.96; Co -0.82 4.87 -0.16; Co 2.63 3.56 -2.28; Ru 1.00 -4.56 1.73; Si -3.91 -0.86 -3.12; Si -3.07 -3.99 -0.75; Ru 4.50 1.57 1.84; Si -1.74 -1.70 -4.52; Ru 2.97 1.32 3.98; Si 1.29 4.90 -0.92; Si 3.44 -3.05 -2.34; Co 4.76 -1.75 -1.08; Ru 1.47 -3.12 3.91; Ru -4.83 -0.25 1.99; Co -5.31 0.59 -0.18; Co -3.03 -3.01 -3.24; Ru 5.07 -1.02 1.68; Ru 1.30 5.06 1.66; Ru 3.56 -1.30 3.96; Ru -2.32 3.05 3.94; Si 2.63 -1.69 -4.52; Si 1.27 0.48 -5.33; Si -1.75 2.68 -4.51; Co 0.39 -1.75 -5.37; Ru -3.75 -1.35 4.07; Co 3.51 0.45 -4.49; Si 4.82 -0.87 -3.17; Si 2.64 2.69 -4.51; Si -5.28 1.35 -2.34; Co 0.40 2.62 -5.37; Co -1.82 -5.22 -2.33; Ru -4.32 1.30 4.00; Co -0.86 -3.95 -4.48; Ru 2.34 3.94 3.95; Ru -0.20 0.68 6.06; Si -3.94 3.50 -3.09; Ru -5.32 2.44 1.86; Si -3.11 0.48 -5.32; Ru -0.21 4.79 3.99; Ru -0.53 -4.83 3.95; Ru 0.40 -1.95 6.06; Si -1.94 -6.14 -0.20; Ru -3.21 -3.97 3.94; Ru 2.47 -0.11 6.05; Ru -2.18 -1.04 6.10; Co -0.88 4.83 -4.47; Co 1.33 5.75 -3.21; Si 1.27 -3.90 -5.33; Si -0.91 1.29 -6.70; Ru 1.95 2.49 6.12; Co -5.26 0.44 -4.46; Ru -2.78 1.63 6.12; Co -3.98 -1.76 -5.38; Co -1.79 -0.85 -6.65; Ru -0.80 3.36 6.10; Co -3.99 2.63 -5.37; Co 2.59 -0.84 -6.66; Ru -1.62 -3.65 6.02; Ru 3.05 -2.80 6.00; Si -3.11 -3.90 -5.35; Si 1.26 4.87 -5.33; Co 4.77 -1.76 -5.39; Si -0.92 -3.09 -6.71; Si 0.45 -0.91 -7.52; Ru 6.16 -2.22 3.88; Si 3.47 1.30 -6.71; Ru 1.01 -4.56 6.10; Co -1.80 3.54 -6.64; Si -1.74 -6.09 -4.53; Co 1.32 1.33 -7.56; Ru -4.88 -0.17 6.10; Co 2.58 3.54 -6.64; Ru -4.25 -2.83 6.12; Ru 5.12 -1.07 6.04; Ru 1.31 5.09 6.10; Si 3.45 -3.08 -6.70; Ru 0.93 -0.40 8.09; Co -3.06 1.34 -7.55; Co 1.32 -3.04 -7.57; Si 0.45 3.48 -7.50; Ru 0.37 2.16 8.07; Ru -1.74 0.46 8.21; Si -3.93 -0.90 -7.49; Ru -5.46 2.49 6.04; Si -5.30 1.30 -6.70; Ru -1.18 -2.19 8.28; Co -1.79 -5.23 -6.66; Co -3.06 -3.05 -7.56; Ru 1.56 -2.99 8.08; Ru 3.45 -1.29 8.07; Co -0.84 0.40 -8.83; Ru 2.90 1.33 8.40; Si 4.84 -0.90 -7.53; Ru -3.72 -1.23 8.17; Si -3.94 3.47 -7.52; Ru -2.29 3.09 8.40; Si -1.72 -1.75 -8.91; Ru -4.40 1.35 8.10; Si -1.73 2.64 -8.86; Si 2.65 -1.74 -8.94; Ru -0.60 -4.78 8.17; Ru -0.33 4.86 8.14; Co 3.51 0.40 -8.84; Ru 2.37 3.97 8.33; Ru -3.11 -4.02 8.08; Co 1.32 5.74 -7.56; Si 2.62 2.66 -8.88; Co -0.86 -3.98 -8.84; Si 1.29 0.44 -9.70; Co 0.41 -1.80 -9.77; Co -0.85 4.80 -8.81; Co 0.40 2.61 -9.72; Si -3.09 0.44 -9.66; Si 0.04 -1.37 10.14; Co -5.24 0.42 -8.81; Co 0.90 0.85 10.20; Ru 6.15 -2.17 8.21; Si 1.27 -3.95 -9.68; Co -4.00 -1.77 -9.67; Si -0.06 3.09 10.16; Co -3.42 0.73 10.21; Co -3.98 2.57 -9.75; Co 0.86 -3.66 10.18; Si 1.27 4.86 -9.67; Si -3.09 -3.91 -9.71; Si -1.29 0.76 10.86; Si -1.73 -6.12 -8.94; Co 4.78 -1.76 -9.77; Si 4.51 -1.36 10.12; Co 2.19 -1.39 10.91; Si -1.36 -3.58 10.60; Co -2.16 -1.38 11.00; Si -4.53 -1.35 10.30; Si 3.02 0.76 10.90; Co -3.59 -3.42 10.22; Si -4.27 2.90 10.15; Co 0.92 5.20 10.24; Co -1.74 3.54 -10.93; Si 3.05 -3.60 10.67; Co 2.57 3.57 -10.97; Si -5.68 0.82 10.64; Co -2.16 -5.71 10.95"}, "notes_on_the_results": {"doubts": ["r²SCAN gives CoSi moments here that are probably that functional's error, and which have moved its values at such interfaces by up to about 30%. So the other methods are the better guide.", "In r²SCAN, at the interface, the final single point has forces of up to 0.32 eV/Å, so the form may lie somewhat lower.", "In r²SCAN, at the interface, the cell without the guest is magnetic, which may be an artefact."]}, "run_times": ["relaxations with the learned potential PET-MAD, which propose the guest's sites, 3 runs (128 to 180 atoms): 88 to 633 s each on 16 vCPUs (AMD EPYC, Intel Xeon).", "r²SCAN relaxation, 18 runs (128 to 180 atoms): 131 to 1,892 s each on 8 vCPUs (AMD EPYC, AMD EPYC 9755, Intel Xeon).", "r²SCAN single point, with a search for lower electronic states, in the DFT code, 4 runs (128 to 180 atoms): 32 to 241 s each on one H200.", "r²SCAN single point, with a search for lower electronic states, in the DFT code (128 atoms): 860 s on 16 vCPUs (Intel Xeon).", "PBEsol stresses of the perfect crystal, for its lattice, in the DFT code (8 atoms): 11 s on 16 vCPUs (AMD EPYC).", "PBEsol single point, with a search for lower electronic states, in the DFT code, 2 runs (128 atoms): 222 to 552 s each on 16 vCPUs (AMD EPYC, Intel Xeon).", "RPBE stresses of the perfect crystal, for its lattice, in the DFT code (8 atoms): 11 s on 16 vCPUs (AMD EPYC).", "RPBE single point, with a search for lower electronic states, in the DFT code, 2 runs (128 atoms): 271 to 487 s each on 16 vCPUs (AMD EPYC, Intel Xeon).", "r²SCAN single point, with a search for lower electronic states, in the DFT code, in which at least one calculation stopped for want of memory (180 atoms): 9,975 s on 16 vCPUs (AMD EPYC).", "r²SCAN single point, with a search for lower electronic states, in the DFT code, 11 runs (128 to 432 atoms): 53 to 236 s each on one H100.", "PBEsol single point, with a search for lower electronic states, in the DFT code (180 atoms): 441 s on 32 vCPUs (AMD EPYC).", "PBEsol single point, with a search for lower electronic states, in the DFT code, 2 runs (180 atoms): 18 to 30 s each on one H200.", "RPBE single point, with a search for lower electronic states, in the DFT code (180 atoms): 364 s on 32 vCPUs (AMD EPYC).", "RPBE single point, with a search for lower electronic states, in the DFT code, 2 runs (180 atoms): 23 to 43 s each on one H200.", "r²SCAN relaxation (180 atoms): 33 s on one H200.", "r²SCAN relaxation, 4 runs (180 atoms): 1,364 to 3,348 s each on 16 vCPUs (AMD EPYC, Intel Xeon).", "PBEsol single point, with a search for lower electronic states, in the DFT code, 2 runs (180 atoms): 38 to 47 s each on one H100.", "RPBE single point, with a search for lower electronic states, in the DFT code, 2 runs (180 atoms): 60 to 102 s each on one H100.", "r²SCAN relaxation (432 atoms): 19 s on one H100."]}